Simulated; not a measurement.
{"formula": "CdRhIO6", "space_group": "P-31c", "property": "relaxed structure and formation energy", "method": {"name": "r²SCAN", "program": "dft", "known_error": "On oxides and halides in our tests, it missed measured formation enthalpies by 0.07 eV per atom and volumes by 1% on average. Its competing phases and elements may have used any of our builds. Put on one zero, their energies agreed within 0.13 meV per atom in nine of ten, but about one magnetic run in fifty ended in another state."}, "notes": ["A learned potential took the relaxation's first steps, and DFT finished it. No distortion of lower symmetry was looked for, except any that an order of spins or orbitals brings, so the crystal may be unstable against one.", "The values with spin–orbit coupling rest on a further run, with no atom moved. All the others leave it out.", "The hull is built from a list of measured and predicted phases of these elements, in the same method. Most of those were relaxed by a learned potential and then loosely by DFT, which in a few left the potential's cell as it was.", "In our tests the cohesive energies of 22 transition metals missed by 0.4 eV per atom on average, and a compound carries its elements' errors in proportion.", "The formation energy is relative to hcp Cd, fcc Rh, solid I₂ and O₂ molecules.", "Our list of phases has no other structure of this formula, so none was compared.", "The gap of an oxide of Zn, Cd, In or tetravalent Sn in r²SCAN is often half the real one."], "values": {"formation_energy_eV_per_atom": -0.769, "energy_above_hull_meV_per_atom": 6, "cohesive_energy_eV_per_atom": 3.53, "band_gap_eV": 1.17, "gap_is_direct": false, "least_direct_gap_eV": 1.4, "density_g_per_cm3": 6.52, "volume_Å3_per_atom": 12.4, "magnetic_order": "none", "formation_energy_with_spin_orbit_eV_per_atom": -0.76, "band_gap_with_spin_orbit_eV": 1.16, "least_direct_gap_with_spin_orbit_eV": 1.37, "dimensions_of_bonding": 3, "is_polar": false, "nearest_neighbours_Å": {"I–O": 1.92, "Rh–O": 2.02, "Cd–O": 2.31}, "neighbours": {"Cd": "6 O at 2.31 Å [CdO₆ octahedron]", "Rh": "6 O at 2.02 Å [RhO₆ octahedron, angles 78 to 95°]", "I": "6 O at 1.92 Å [IO₆ octahedron, angles 84 to 92°]", "O": "1 I at 1.92 Å, 1 Rh at 2.02 Å (I–O–Rh 99°) and 1 Cd at 2.31 Å"}, "shortest_distances_of_other_pairs_Å": {"Cd–Rh": 3.84}, "lowest_mixture_of_other_formulas": [{"formula": "Cd(IO3)2", "space_group": "P2_12_12_1", "share_of_atoms": 0.375, "formation_energy_eV_per_atom": -0.593, "structure_is_from": "the Materials Project"}, {"formula": "RhO2", "space_group": "P4_2/mnm", "share_of_atoms": 0.333, "formation_energy_eV_per_atom": -0.956, "structure_is_from": "the Materials Project"}, {"formula": "Cd5I2O12", "space_group": "P2_1", "share_of_atoms": 0.264, "formation_energy_eV_per_atom": -0.886, "structure_is_by_analogy": true}, {"formula": "O2", "space_group": "C2/m", "share_of_atoms": 0.028, "formation_energy_eV_per_atom": -0.028, "structure_is_from": "the Materials Project"}], "energy_above_that_mixture_meV_per_atom": 6}, "structure": {"cell": {"a": 5.179, "c": 9.608}, "sites": [["Cd", "2b", 0, 0, 0], ["Rh", "2c", "1/3", "2/3", 0.25], ["I", "2d", "2/3", "1/3", 0.25], ["O", "12i", 0.015, 0.3704, 0.6396]], "relaxed_in": "r²SCAN", "before_relaxation": {"source": "a calculated one from the Alexandria database", "space_group": "P-31c", "cell": {"a": 5.257, "c": 9.79}, "sites": [["Cd", "2b", 0, 0, 0], ["Rh", "2c", "1/3", "2/3", 0.25], ["I", "2d", "2/3", "1/3", 0.25], ["O", "12i", 0.0104, 0.3694, 0.6396]]}}, "notes_on_the_results": {"notes": ["Through its 6 O, Cd shares corners with 6 Rh and 6 I. Through its 6 O, Rh shares edges with 3 I, and corners with 6 Cd. Through its 6 O, I shares edges with 3 Rh, and corners with 6 Cd.", "No moments survive from a start with parallel spins.", "The band gap is indirect, from a point near k = (0.46, −0.23, 0.49) to Γ. The least direct gap lies at Γ. Here k is in the reciprocal axes of the conventional cell."]}, "run_times": {"relaxation_and_ground_state": ["The learned potential PET-MAD, first guess at the structure, which DFT may not use (18 atoms): 13 s on 4 vCPUs (AMD EPYC).", "r²SCAN single point, 3 runs (18 atoms): from 11 s (48 k-points, spin-polarised) to 15 s (32 k-points) on 4 vCPUs (Intel Xeon), summing to 41 s.", "r²SCAN relaxation (18 atoms, 48 k-points, 7 steps): 14 s on 4 vCPUs (Intel Xeon).", "r²SCAN single point with band energies (18 atoms, 48 k-points, bands at 52 k-points): 11 s on 16 vCPUs (Intel Xeon).", "r²SCAN single point with band energies, 2 runs (18 atoms, 48 k-points): 20 s (bands at 12 k-points) and 27 s (bands at 27 k-points) on 4 vCPUs (Intel Xeon).", "r²SCAN+SOC single point with band energies (18 atoms, 32 k-points, bands at 11 k-points): 11 s on 16 vCPUs (Intel Xeon).", "Together these used 14 vCPU-minutes."]}}